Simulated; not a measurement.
{"formula": "Cu14ZnAl", "space_group": "Amm2", "property": "relaxed structure and formation energy", "method": {"name": "r²SCAN", "program": "dft", "known_error": "On alloys and other crystals with few anions or none in our tests, it missed measured formation enthalpies by 0.05 eV per atom and volumes by 1.5% on average. Its competing phases and elements may have used any of our builds. Put on one zero, their energies agreed within 0.13 meV per atom in nine of ten, but about one magnetic run in fifty ended in another state."}, "notes": ["A learned potential took the relaxation's first steps, and DFT finished it. No distortion of lower symmetry was looked for, except any that an order of spins or orbitals brings, so the crystal may be unstable against one.", "The hull is built from a list of measured and predicted phases of these elements, in the same method. Most of those were relaxed by a learned potential and then loosely by DFT, which in a few left the potential's cell as it was.", "In our tests the cohesive energies of 22 transition metals missed by 0.4 eV per atom on average, and a compound carries its elements' errors in proportion.", "The states at the Fermi level are averaged over about 0.1 eV.", "A label such as Cu1 counts that element's sites, in the structure's order.", "The formation energy is relative to fcc Cu, hcp Zn and fcc Al.", "Our list of phases has no other structure of this formula, so none was compared."], "structure": {"cell": {"a": 8.316, "b": 5.158, "c": 8.756}, "sites": [["Cu", "2a", 0, 0, 0], ["Cu", "2a", 0, 0, 0.5002], ["Cu", "4c", 0.2475, 0, 0.1696], ["Cu", "4c", 0.248, 0, 0.6701], ["Cu", "4d", 0, 0.25, 0.7502], ["Cu", "4e", 0.5, 0.2497, 0.5911], ["Cu", "8f", 0.2472, 0.2497, 0.9206], ["Zn", "2b", 0.5, 0, 0.342], ["Al", "2b", 0.5, 0, 0.8415]], "relaxed_in": "r²SCAN", "before_relaxation": {"source": "a calculated one from the Alexandria database", "space_group": "Amm2", "cell": {"a": 8.434, "b": 5.248, "c": 8.837}, "sites": [["Cu", "2a", 0, 0, 0], ["Cu", "2a", 0, 0, 0.5001], ["Cu", "4c", 0.2466, 0, 0.1704], ["Cu", "4c", 0.2478, 0, 0.6708], ["Cu", "4d", 0, 0.2496, 0.7503], ["Cu", "4e", 0.5, 0.2498, 0.5944], ["Cu", "8f", 0.2467, 0.2493, 0.9212], ["Zn", "2b", 0.5, 0, 0.3455], ["Al", "2b", 0.5, 0, 0.8448]]}}, "values": {"formation_energy_eV_per_atom": -0.046, "energy_above_hull_meV_per_atom": 24, "cohesive_energy_eV_per_atom": 3.77, "band_gap_eV": 0.0, "states_at_fermi_level_per_eV_per_atom": 0.31, "unenhanced_sommerfeld_coefficient_mJ_per_K2_per_mol_of_atoms": 0.72, "density_g_per_cm3": 8.68, "volume_Å3_per_atom": 11.74, "magnetic_order": "none", "dimensions_of_bonding": 3, "is_polar": true, "nearest_neighbours_Å": {"Cu–Cu": 2.52, "Cu–Zn": 2.53, "Cu–Al": 2.54}, "neighbours": {"Cu1, Cu2 and Cu5": "12 Cu at 2.52 to 2.58 Å [anticuboctahedron]", "Cu3": "11 Cu at 2.53 to 2.58 Å and 1 Zn at 2.59 Å [cuboctahedron]", "Cu4": "11 Cu at 2.53 to 2.58 Å and 1 Al at 2.58 Å [cuboctahedron]", "Cu6": "2 Zn at 2.53 and 2.55 Å, 2 Al at 2.54 Å and 8 Cu (4 at 2.56 and 4 at 2.58 Å) [anticuboctahedron]", "Cu7": "10 Cu at 2.52 to 2.58 Å, 1 Al at 2.56 Å and 1 Zn at 2.56 Å [cuboctahedron]", "Zn": "10 Cu at 2.53 to 2.59 Å and 2 Al at 2.58 Å [anticuboctahedron]", "Al": "10 Cu (4 at 2.54, 4 at 2.56 and 2 at 2.58 Å) and 2 Zn at 2.58 Å [anticuboctahedron]"}, "lowest_mixture_of_other_formulas": [{"formula": "Cu5Al", "space_group": "P-62m", "share_of_atoms": 0.375, "formation_energy_eV_per_atom": -0.137, "structure_is_from": "Alexandria"}, {"formula": "Cu", "share_of_atoms": 0.375}, {"formula": "Cu3Zn", "space_group": "Pm-3m", "share_of_atoms": 0.25, "formation_energy_eV_per_atom": -0.076, "structure_is_by_analogy": true}], "energy_above_that_mixture_meV_per_atom": 24}, "notes_on_the_results": {"notes": ["The relaxed crystal is itself among the listed phases, one from Alexandria.", "No lower state came from starting with parallel spins."]}, "run_times": {"relaxation_and_ground_state": ["The learned potential PET-MAD, first guess at the structure, which DFT may not use (16 atoms): 11 s on 4 vCPUs (Intel Xeon).", "r²SCAN single point, 2 runs (16 atoms): 36 s (180 k-points, light settings) and 51 s (48 k-points, spin-polarised) on 4 vCPUs (Intel Xeon).", "r²SCAN single point, 3 runs (16 atoms): from 12 s (180 k-points, spin-polarised, light settings) to 42 s (1,200 k-points) on 16 vCPUs, summing to 68 s.", "r²SCAN relaxation, 2 runs (16 atoms, 6 steps): 20 s (216 k-points) and 3.4 min (1,200 k-points) on 16 vCPUs.", "r²SCAN single point with band energies (16 atoms, 256 k-points, bands at 222 k-points): 33 s on 16 vCPUs (AMD EPYC).", "Together these used 93 vCPU-minutes."]}}